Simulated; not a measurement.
{"formula": "YRh4Al8", "space_group": "I4/mmm", "property": "electric field gradients and quadrupole couplings", "method": {"name": "r²SCAN", "program": "dft", "known_error": "In our tests on 74 crystals, 83 quadrupole couplings of various elements lay typically 10% from the measured ones, and within 25% four times in five, though small ones can be far off."}, "notes": ["The gradients are for atoms at rest. Vzz is the tensor's principal value of largest size. A coupling is the size of eQVzz/h, for the isotope's tabulated quadrupole moment Q (Stone, IAEA, INDC(NDS)-0833, 2021). A site's number counts its element's sites in the structure's order."], "caution": "Some of these results are doubtful; see the notes after them.", "structure": {"cell": {"a": 8.631, "c": 5.422}, "sites": [["Y", "2a", 0, 0, 0], ["Rh", "8f", 0.25, 0.25, 0.25], ["Al", "8i", 0.3425, 0, 0], ["Al", "8j", 0.2758, 0.5, 0]], "relaxed_in": "r²SCAN", "starting_structure": "a calculated one from the Alexandria database"}, "values": {"sites": {"Y": {"Vzz_1e21_V_per_m2": 4.76, "asymmetry": 0.0}, "Rh": {"Vzz_1e21_V_per_m2": -6.54, "asymmetry": 0.28}, "Al1": {"Vzz_1e21_V_per_m2": 2.54, "asymmetry": 0.43, "Vzz_axis": "along c", "isotope": "27Al", "quadrupole_coupling_size_MHz": 8.99, "highest_NQR_line_MHz": 2.61}, "Al2": {"Vzz_1e21_V_per_m2": -2.55, "asymmetry": 0.9, "Vzz_axis": "at right angles to c", "isotope": "27Al", "quadrupole_coupling_size_MHz": 9.05, "highest_NQR_line_MHz": 2.43}}}, "ground_state": {"method": "r²SCAN", "program": "dft", "energy_above_hull_meV_per_atom": 89, "magnetic_order": "none"}, "notes_on_the_results": {"notes": ["By Löwdin's projections, Al1's p orbital along the axis of Vzz holds 0.62 electrons, and the two across it 0.78 each on average; Al2's p orbital along the axis of Vzz holds 0.79 electrons, and the two across it 0.72 each on average. These counts move charge from anions to cations, so they compare only between sites with like neighbours, and to about 0.03 electron. In our tests an imbalance of under 0.2 electron followed the gradient poorly.", "At Y and Rh, a coarser mesh of k-points may change the gradient by up to a quarter, or by 0.04 × 10²¹ V/m² where it is small.", "Where the asymmetry is near 1, Vzz's sign and axis say little."]}, "run_times": {"this_property": ["r²SCAN single point with electric field gradients (13 atoms, 1,215 k-points): 10 s on 16 vCPUs (AMD EPYC).", "r²SCAN single point with electric field gradients (13 atoms, 500 k-points): 8 s on 4 vCPUs (AMD EPYC).", "r²SCAN single point (13 atoms, 500 k-points): 11 s on 4 vCPUs (AMD EPYC).", "Together these used 3.9 vCPU-minutes."]}}